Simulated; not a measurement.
{"formula": "Ba3Sn5", "space_group": "Fdd2", "property": "Bader charges", "method": {"name": "r²SCAN, with Bader's analysis of the density", "program": "our DFT code", "known_error": "In our tests on over 100 crystals, our DFT code's and VASP's mean charges of an element differed by 0.01 e in the median, and by about 0.3 e at most, in perchlorates, where our DFT code's match a calculation with all the electrons."}, "notes": ["Sites are numbered by element in the order of the structure's list, and are given only where an element's atoms differ by 0.05 e or more.", "A Bader charge is not an oxidation state: in a salt it's usually smaller, and in an alloy it also counts how the atoms share the space.", "Our own script averages the atoms' charges, and gives any maximum of the density on a bond between two like atoms of a non-metal or metalloid to those atoms.", "Electrons between the atoms, as in an electride, count as an atom's unless the density has a maximum there.", "The values leave out spin–orbit coupling."], "caution": "The crystal's structure or ground state is in some doubt; see the notes after the results.", "structure": {"cell": {"a": 6.973, "b": 21.027, "c": 16.549}, "sites": [["Ba", "8a", 0, 0, 0], ["Ba", "16b", 0.0123, 0.1704, 0.4998], ["Sn", "8a", 0, 0, 0.5648], ["Sn", "16b", 0.0035, 0.3336, 0.5866], ["Sn", "16b", 0.0202, 0.1677, 0.9142]], "relaxed_in": "r²SCAN", "starting_structure": "a calculated one from the Alexandria database"}, "values": {"mean_charges_e": {"Ba": 1.26, "Sn": -0.76}, "charges_of_unlike_sites_e": {"Sn1": -0.66, "Sn2": -0.78, "Sn3": -0.78}, "mean_basin_volumes_Å3": {"Ba": 31.2, "Sn": 42.0}}, "ground_state": {"method": "r²SCAN", "program": "our DFT code", "energy_above_hull_meV_per_atom": 56, "magnetic_order": "none"}, "notes_on_the_results": {"notes": ["The remaining notes are on the crystal's structure and ground state.", "Another structure of this formula, a measured one (COD 1537176) in space group Cmcm, lies 45 meV per atom below the crystal."]}, "run_times": {"this_property": ["Our DFT code, r²SCAN single point with Bader charges (16 atoms, 160 k-points): 61 s on 16 vCPUs (Intel Xeon)."]}}